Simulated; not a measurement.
{"formula": "Sr3La", "space_group": "P-6m2", "property": "Bader charges", "method": {"name": "r²SCAN, with Bader's analysis of the density", "program": "our DFT code", "known_error": "In our tests on over 100 crystals, our DFT code's and VASP's mean charges of an element differed by 0.01 e in the median, and by about 0.3 e at most, in perchlorates, where our DFT code's match a calculation with all the electrons."}, "notes": ["Sites are numbered by element in the order of the structure's list, and are given only where an element's atoms differ by 0.05 e or more.", "A range is over the atoms of one site, which the magnetic order or its distortion makes unlike.", "A Bader charge is not an oxidation state: in a salt it's usually smaller, and in an alloy it also counts how the atoms share the space.", "Our own script averages the atoms' charges, and gives any maximum of the density on a bond between two like atoms of a non-metal or metalloid to those atoms.", "Electrons between the atoms, as in an electride, count as an atom's unless the density has a maximum there.", "The remaining notes are on the crystal's structure and ground state.", "r²SCAN can give a metal moments that are too large, or that the real one lacks, and can choose the wrong order."], "caution": "The crystal's structure or ground state is in some doubt; see the notes after the results.", "values": {"mean_charges_e": {"Sr": 0.4, "La": -1.02}, "charges_of_unlike_sites_e": {"Sr1": {"from": -0.13, "to": 0.05}, "Sr2": {"from": 0.59, "to": 0.65}}, "mean_basin_volumes_Å3": {"Sr": 43.9, "La": 68.7}, "electrons_outside_the_atoms_per_formula_unit": 0.18}, "structure": {"cell": {"a": 4.149, "c": 13.704}, "sites": [["Sr", "1a", 0, 0, 0], ["Sr", "2h", "1/3", "2/3", 0.2627], ["La", "1b", 0, 0, 0.5]], "relaxed_in": "r²SCAN", "starting_structure": "a calculated one from the Alexandria database"}, "ground_state": {"method": "r²SCAN", "program": "our DFT code", "energy_above_hull_meV_per_atom": 47, "magnetic_order": "ferromagnetic", "kind_of_order_is_decided_in_this_method": false}, "notes_on_the_results": {"notes": ["The density has maxima away from the nuclei, whose 0.18 electrons per formula unit belong to no atom.", "The remaining notes are on the crystal's structure and ground state.", "The magnetic order is undecided, since an order that lay near or below parallel spins in rougher runs has no final run on this structure.", "A distortion to a lower symmetry shifts atoms by up to 0.04 Å, which is averaged out in the structure that is given."]}, "run_times": {"this_property": ["Our DFT code, r²SCAN single point with Bader charges, with its SCF unconverged (16 atoms, 512 k-points, spin-polarised): 15 min on 16 vCPUs (Intel Xeon).", "Our DFT code, r²SCAN single point with Bader charges (16 atoms, 512 k-points, spin-polarised): 15 min on 32 vCPUs (Intel Xeon).", "Together these used 12 vCPU-hours."]}}